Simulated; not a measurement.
{"formula": "Y5In2Bi2", "space_group": "Cmce", "property": "Bader charges", "method": {"name": "r²SCAN+rVV10, with Bader's analysis of the density", "program": "our DFT code", "known_error": "In our tests on over 100 crystals, our DFT code's and VASP's mean charges of an element differed by 0.01 e in the median, and by about 0.3 e at most, in perchlorates, where our DFT code's match a calculation with all the electrons."}, "notes": ["Sites are numbered by element in the order of the structure's list, and are given only where an element's atoms differ by 0.05 e or more.", "A Bader charge is not an oxidation state: in a salt it's usually smaller, and in an alloy it also counts how the atoms share the space.", "Our own script averages the atoms' charges, and gives any maximum of the density on a bond between two like atoms of a non-metal or metalloid to those atoms.", "Electrons between the atoms, as in an electride, count as an atom's unless the density has a maximum there.", "The values leave out spin–orbit coupling."], "caution": "The crystal's structure or ground state is in some doubt; see the notes after the results.", "structure": {"cell": {"a": 15.693, "b": 8.171, "c": 8.174}, "sites": [["Y", "4a", 0, 0, 0], ["Y", "16g", 0.1327, 0.1689, 0.333], ["In", "8f", 0, 0.1289, 0.6284], ["Bi", "8d", 0.2053, 0, 0]], "relaxed_in": "r²SCAN+rVV10", "starting_structure": "a calculated one from the Alexandria database"}, "values": {"mean_charges_e": {"Y": 1.55, "In": -2.04, "Bi": -1.84}, "charges_of_unlike_sites_e": {"Y1": 1.51, "Y2": 1.56}, "mean_basin_volumes_Å3": {"Y": 18.6, "In": 38.8, "Bi": 45.8}}, "ground_state": {"method": "r²SCAN+rVV10", "program": "our DFT code", "energy_above_hull_meV_per_atom": 0, "magnetic_order": "ferromagnetic", "kind_of_order_is_decided_in_this_method": false}, "notes_on_the_results": {"notes": ["The remaining notes are on the crystal's structure and ground state.", "The magnetic order is undecided, since a rougher run with opposed spins, which are slight within the atomic spheres, ended near or below parallel spins and wasn't followed up. DFT often gives a metal weak moments that the real one lacks, so this one's may not be real."]}, "run_times": {"this_property": ["Our DFT code, r²SCAN+rVV10 single point with Bader charges (18 atoms, 200 k-points, spin-polarised): 91 s on 16 vCPUs (AMD EPYC)."]}}